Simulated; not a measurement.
{"formula": "LaRhAuGa2", "space_group": "P4/nmm", "property": "orbital make-up of the electronic states", "method": {"name": "r²SCAN, with Löwdin's projections of the states", "program": "our DFT code", "known_error": "In our tests on 61 crystals, our DFT code and VASP agreed within 0.05 eV on a centre and 1 point on a share nine times in ten, but another choice of orbitals often changes a share by 10 to 60% of itself, and typically moves a centre by 0.1 eV, or by 0.3 for an early metal's d and 0.7 for a metal's p."}, "notes": ["Our DFT code projects the states on free atoms' orbitals, made orthogonal by Löwdin's method, and our own script averages over energy, so counts and shares are approximate.", "A shell's centre is the mean energy of the middle 80% of its filled states, over all its element's atoms, and its marks are the means around their 10% and 90% points. Its count includes its share of the bonds, so a formally empty shell has one too.", "Energies are from the Fermi level, and states are counted down to −12 eV, or −17 for La 5d, Ga 4s and Ga 4p. A shell may have gaps between its marks, so its centre is a mean and needn't be a level. Weight in a distant band can pull a mark far out, and the centre too.", "Densities of states are of both spins, and are converged to about 5%, except beside narrow peaks and in dips. Those at the Fermi level are averaged over about 0.1 eV, so beside a steep edge they take in its tail.", "The rest of the states lies in shells that aren't named, such as most elements' outer s, or in no orbital, as between the atoms. Most metals' empty p shells aren't projected on, so their neighbours' counts and shares take in part of that weight.", "The d shell of La is wide enough to take in part of the neighbours' states, so its weight in the filled states and at the Fermi level can be too high.", "The f shell of La is empty in the free atom, so its count is mixed in from other states, and its weight in the filled states and at the Fermi level depends much on the projection.", "These states are calculated without spin–orbit coupling, which would split Au 5d."], "structure": {"origin_choice": 2, "cell": {"a": 4.434, "c": 10.139}, "sites": [["La", "2c", 0.25, 0.25, 0.2539], ["Rh", "2c", 0.25, 0.25, 0.6155], ["Au", "2a", 0.75, 0.25, 0], ["Ga", "2b", 0.75, 0.25, 0.5], ["Ga", "2c", 0.25, 0.25, 0.8571]], "relaxed_in": "r²SCAN", "starting_structure": "a calculated one from the Open Quantum Materials Database"}, "values": {"filled_shells": {"La 5d": {"electrons_per_atom": 2.0, "centre_eV": -2.56, "lower_mark_eV": -6.9, "upper_mark_eV": -0.2}, "La 4f": {"electrons_per_atom": 0.2, "centre_eV": -1.78, "lower_mark_eV": -5.1, "upper_mark_eV": -0.2}, "Rh 4d": {"electrons_per_atom": 8.4, "centre_eV": -2.44, "lower_mark_eV": -4.1, "upper_mark_eV": -1.1}, "Au 5d": {"electrons_per_atom": 9.6, "centre_eV": -4.96, "lower_mark_eV": -6.3, "upper_mark_eV": -3.5}, "Ga 4s": {"electrons_per_atom": 1.2, "centre_eV": -6.63, "lower_mark_eV": -8.5, "upper_mark_eV": -2.1}, "Ga 4p": {"electrons_per_atom": 2.1, "centre_eV": -2.88, "lower_mark_eV": -6.3, "upper_mark_eV": -0.3}}, "states_at_the_fermi_level_per_eV_per_atom": 0.76, "mean_states_per_eV_per_atom_in_ranges_from_the_fermi_level": {"−1.5 to 0 eV": 0.51, "−0.3 to 0 eV": 0.68, "0 to 0.3 eV": 0.74, "0 to 1.5 eV": 0.49}, "shares_at_the_fermi_level_percent": {"Ga 4p": 39, "La 5d": 27, "Rh 4d": 18, "Au 5d": 3, "La 4f": 3, "Ga 4s": 3, "the rest": 6}, "states_at_the_fermi_level_per_eV_per_atom_of_its_element": {"La 5d": 1.03, "La 4f": 0.12, "Rh 4d": 0.67, "Au 5d": 0.13, "Ga 4s": 0.061, "Ga 4p": 0.74}}, "ground_state": {"method": "r²SCAN", "program": "our DFT code", "energy_above_hull_meV_per_atom": 45, "magnetic_order": "none"}, "notes_on_the_results": {"notes": ["Within 1.5 eV of the Fermi level the density of states, per eV and atom and averaged over about 0.1 eV, is highest (0.76) at the Fermi level. It stays above half of that from −0.93 to +0.83 eV. Within 1.5 eV of the Fermi level it is lowest (0.31) at +1.45 eV."]}, "run_times": {"this_property": ["Our DFT code, r²SCAN single point with density of states (10 atoms, 256 k-points, 1,575-point k-mesh for the density of states): 22 s on 16 vCPUs (AMD EPYC)."]}}